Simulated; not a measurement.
{"material": "A free film of polar orthorhombic (Pca2₁) HfO2 with (101) faces, 6 layers of cations thick, at its crystal's own lattice, with 1 × (F⁻ added on the polarisation's positive face and O replaced by F on its negative one) in the cell", "series": ["A free film of polar orthorhombic (Pca2₁) HfO2 with (101) faces, at its crystal's own lattice, with 1 × (F⁻ added on the polarisation's positive face and O replaced by F on its negative one) in the cell. What changes is the thickness.", "A free film of polar orthorhombic (Pca2₁) HfO2 with (101) faces, 6 layers of cations thick, at its crystal's own lattice. What changes is what cancels the polarisation's bound charge.", "A free film of a compound in the phase polar orthorhombic (Pca2₁) with (101) faces, 6 layers of cations thick, at its crystal's own lattice, with 1 × (F⁻ added on the polarisation's positive face and O replaced by F on its negative one) in the cell. What changes is the compound."], "method": "Plane-wave PAW DFT in VASP 6.6.1, with static nuclei and a 600 eV cutoff, on a neutral periodic film of Hf12O23F2 with 14 Å of vacuum and a dipole correction. It was cut from the crystal's r²SCAN+rVV10 structure (indexed on a cell of 5.225, 5.015 and 5.038 Å at 90.0°, 90.0° and 90.0°), with a face of 5.015 × 7.258 Å at 90.0°. Energies are on a 2×1 k-mesh that is shifted off Γ. Levels are on a 2×2 one with Γ, which can miss a band's edge, and so are HSE06's energies, as differences from r²SCAN+rVV10's. One-shot HSE06 is HSE06's energy and levels on r²SCAN+rVV10's orbitals, without self-consistency. There is no vibrational energy, substrate or electrode. The learned potential PET-MAD, with an electrostatic term of ours, relaxed 768 arrangements of a face on 1 cut of the crystal, with the inside held, and then 46 whole films. It also relaxed 1 start made from the forms that like films take at another thickness or strain, in a smaller cell or in a like compound. With steps from PET-MAD, r²SCAN+rVV10 relaxed 6 structures, and this is the lowest that keeps the phase. The others ended +0.02, +0.11, +0.11, +0.23 and +0.27 eV from it. No larger cell was searched, and no other phase unless this film or a like one fell into it. Every atom was free, with no symmetry. The other functionals' values are single points on that structure and on its crystal's. By our own marks, a film keeps its phase if at most a twentieth of its middle layers' bonds break, as few are new, and as vectors they lie within 0.35 Å of the crystal's on average. A bond that moves by over 1.2 Å counts as broken.", "known_errors": ["We have no measured energy for this sort of ending.", "The crystals' ionisation energies in HSE06, one-shot or self-consistent, against 9 from photoemission on oxides and GaN: 7% off on average (our mark is 10%), and 3 are too large in size; the changes between them are 71% off (mark 50%), and 24 of 27 go the right way. This missed our marks.", "A search with twice the effort, from another seed, found a lower form, by over 0.02 J/m², in 3 of 34 films with an ending or moved ions that keep their phase. The largest gain was 0.09 J/m², or 8% of their mean surface energy.", "The records give the forms so found, but a film with no such start may have missed as much.", "In PBEsol, Quantum ESPRESSO's energies for each area differ from VASP's by 1.1% on average, in 82 of our bare films.", "On average over the 348 of our bare HfO2 films that had both, one-shot HSE06 differs from self-consistent HSE06 by 0.3% in the energy for each area, +0.05 eV (+0.6%) in the ionisation energy and +0.13 eV (+2.5%) in the gap.", "Another code, our DFT code, with its own PAW files, puts the polar, antipolar and tetragonal crystals' r²SCAN+rVV10 energies over the monoclinic's within 2.1 meV per cation of VASP's, and within 3.5%."], "doubts": ["Some of these results are doubtful; see the notes after them."], "thickness_at_the_crystal's_density_nm": 1.09, "r²SCAN+rVV10_phase": "Of the 53 bonds that its middle has as cut, it has broken 0, and it has made 0 new. As vectors they lie 0.12 Å from the crystal's. The coordination there is 6.8. So it keeps its phase.", "energies": {"about": "The film's energy over that of its crystal and the gases, for the area of its two faces, so it's their mean. The cell takes up 2 HF and gives off 1 H2O, as free molecules at 0 K.", "surface_energy_J_per_m2": {"r²SCAN+rVV10": 1.372, "r²SCAN": 1.122, "PBEsol": 1.051, "LDA": 1.253, "one-shot HSE06": 0.998, "HSE06": 0.992, "spread_as_percent_of_the_main_value": 28}, "the_compound's_usual_phase": "monoclinic (P2₁/c)", "the_film's_energy_over_that_phase's_crystal_and_the_gases_meV_per_cation": {"r²SCAN+rVV10": 564.2, "r²SCAN": 486.4, "PBEsol": 458.0, "LDA": 523.2, "one-shot HSE06": 449.6, "HSE06": 447.9}, "its_own_crystal's_part_of_that_meV_per_cation": {"r²SCAN+rVV10": 44.8, "r²SCAN": 61.7, "PBEsol": 60.0, "LDA": 48.6, "one-shot HSE06": 71.9, "HSE06": 72.4}, "energy_of_the_change_from_the_bare_film_eV": {"for": "each pair of charges", "r²SCAN+rVV10": -4.414, "r²SCAN": -4.369, "PBEsol": -4.085, "LDA": -4.272, "one-shot HSE06": -4.249, "HSE06": -4.243, "methods_agree_on_the_sign": "yes"}}, "r²SCAN+rVV10_stress": {"about": "The film's stress beyond its crystal's, as the mean of its two faces. It's positive where a face would shrink, and x is along the cell's first axis.", "surface_stress_N_per_m": {"xx": -0.38, "yy": 2.96, "xy": -0.03}}, "r²SCAN+rVV10_polarisation": {"the_crystal's_bound_charge_by_formal_charges": "0.91 e on each face of the cell (40 μC/cm²), positive on the bottom", "opposite_charge_of_the_moved_ions_e": 1, "cations'_mean_shift_against_the_anions_along_x_y_and_the_normal_A": {"in_the_crystal": [0.0, -0.199, -0.207], "in_the_film's_middle": [-0.006, -0.199, -0.228]}, "about_that_shift": "The film's is the crystal's, plus the mean change in each middle cation's offset from the centre of the 8 anions that are its nearest in the unstrained crystal.", "that_shift_in_the_middle_along_the_crystal's_as_percent_of_it": 105}, "levels_eV": {"the_top's_vacuum_over_the_bottom's": {"r²SCAN+rVV10": 0.41, "r²SCAN": 0.41, "PBEsol": 0.4, "LDA": 0.4, "HSE06": 0.38}, "about_the_edges": "Against the vacuum beside each face. The film's own edges are its last filled and first empty levels, wherever in the film they lie. The crystal's edges are those of the bulk, placed by the mean potential at the middle layers' cations, so they leave out surface states and confinement.", "the_film's_own_edges": {"r²SCAN+rVV10": {"top": {"ionisation_energy": 7.52, "electron_affinity": 3.12}, "bottom": {"ionisation_energy": 7.11, "electron_affinity": 2.72}, "gap": 4.39}, "one-shot HSE06": {"top": {"ionisation_energy": 8.28, "electron_affinity": 2.8}, "bottom": {"ionisation_energy": 7.87, "electron_affinity": 2.39}, "gap": 5.47}, "HSE06": {"top": {"ionisation_energy": 8.28, "electron_affinity": 2.91}, "bottom": {"ionisation_energy": 7.9, "electron_affinity": 2.52}, "gap": 5.37}}, "the_crystal's_edges": {"r²SCAN+rVV10": {"top": {"ionisation_energy": 7.74, "electron_affinity": 2.83}, "bottom": {"ionisation_energy": 7.33, "electron_affinity": 2.42}, "gap": 4.91}, "one-shot HSE06": {"top": {"ionisation_energy": 8.49, "electron_affinity": 2.34}, "bottom": {"ionisation_energy": 8.08, "electron_affinity": 1.93}, "gap": 6.15}, "HSE06": {"top": {"ionisation_energy": 8.47, "electron_affinity": 2.41}, "bottom": {"ionisation_energy": 8.09, "electron_affinity": 2.03}, "gap": 6.06}}, "change_in_the_crystal's_ionisation_energy_from_the_bare_film_as_the_faces'_mean": {"r²SCAN+rVV10": 0.81, "one-shot HSE06": 0.8, "HSE06": 0.84, "methods_agree_on_the_sign": "yes"}}, "r²SCAN+rVV10_structure": {"about": "Coordinations are Hoppe's effective ones, with their weighted bond lengths. An anion's charge is Bader's, with its hydrogens'. A face's anions are those down to 1.2 Å under its outer layer of cations.", "space_group_within_0.05_A": "P1", "its_cut_leaves_two_like_faces": false, "the_crystal": {"coordination": 6.8, "bond_A": 2.131, "bader_charge_e": 2.66, "anions": ["4 O on 3 cations at 2.10 Å, -1.32 e", "4 O on 4 cations at 2.17 Å, -1.34 e"]}, "layers_of_cations_from_the_top": {"coordination": [5.1, 6.6, 6.8, 6.8, 6.7, 5.2], "bond_A": [2.046, 2.129, 2.132, 2.131, 2.138, 2.049], "bader_charge_e": [2.62, 2.66, 2.66, 2.66, 2.65, 2.62]}, "spacings_between_them_A": [1.624, 1.949, 1.734, 1.891, 1.631], "their_changes_from_the_crystal's_percent": [-10.4, 7.5, -4.4, 4.3, -10.0], "each_face's_anions_and_any_foreign_ones_inside": {"top": ["1 F on 1 cation at 1.91 Å, -0.70 e", "4 O on 3 cations at 2.11 Å, -1.31 e"], "bottom": ["1 F on 1 cation at 1.93 Å, -0.73 e", "1 O on 2 cations at 2.00 Å, -1.27 e", "3 O on 3 cations at 2.12 Å, -1.31 e"]}, "cell_A": [[5.015, 0.0, 0.0], [0.0, 7.258, 0.0], [0.0, 0.0, 26.5]], "fractional_positions": {"F": "0.8078 0.7493 0.7354; 0.1014 0.0550 0.2646", "O": "0.4932 0.0264 0.6679; 0.5611 0.5248 0.6602; 0.9813 0.0589 0.6600; 0.0770 0.7326 0.6296; 0.9531 0.3559 0.5962; 0.4522 0.2539 0.5946; 0.5320 0.7860 0.5924; 0.9285 0.0077 0.5561; 0.5546 0.5137 0.5300; 0.0808 0.6342 0.5291; 0.4652 0.0303 0.5221; 0.0780 0.2680 0.4890; 0.4602 0.7722 0.4590; 0.9324 0.8971 0.4566; 0.5461 0.2876 0.4553; 0.9185 0.5387 0.4278; 0.4473 0.5417 0.3912; 0.5625 0.0299 0.3903; 0.0824 0.1620 0.3862; 0.0808 0.8109 0.3544; 0.9146 0.4815 0.3312; 0.4614 0.2963 0.3215; 0.5289 0.7902 0.3167", "Hf": "0.7410 0.8018 0.6659; 0.7097 0.2634 0.6521; 0.2466 0.9947 0.6029; 0.2880 0.5338 0.5925; 0.7375 0.2489 0.5284; 0.7347 0.7892 0.5199; 0.2672 0.5120 0.4654; 0.2760 0.0442 0.4520; 0.7423 0.7649 0.3914; 0.7409 0.3112 0.3834; 0.2977 0.0290 0.3270; 0.2845 0.5601 0.3246"}}, "notes_on_the_results": {"doubts": ["The bare film that its change counts from is only metastable, 0.08 J/m² over one that has left the phase, in r²SCAN+rVV10."]}, "run_times": ["a crystal's r²SCAN+rVV10 relaxation in VASP, with steps from PET-MAD (12 atoms): 430 s on 8 vCPUs (AMD EPYC).", "a search of the faces with the learned potential PET-MAD, 5 runs (36 to 37 atoms): 205 to 385 s each on 16 vCPUs (AMD EPYC, Intel Xeon).", "a film's r²SCAN+rVV10 relaxation in VASP, with steps from PET-MAD, 9 runs (36 to 37 atoms): 419 to 690 s each on 16 vCPUs (AMD EPYC, Intel Xeon).", "relaxations with the learned potential PET-MAD, 4 runs (36 to 37 atoms): 25 to 48 s each on 8 vCPUs (AMD EPYC, Intel Xeon).", "a film's single points in VASP, in r²SCAN+rVV10, r²SCAN, PBEsol and the LDA, with Bader's charges by critic2, 2 runs (36 to 37 atoms): 428 to 556 s each on 16 vCPUs (AMD EPYC).", "a film's one-shot HSE06 single point in VASP, after one in r²SCAN+rVV10, 2 runs (36 to 37 atoms): 303 to 407 s each on 16 vCPUs (AMD EPYC).", "a film's HSE06 single point in VASP, after one in r²SCAN+rVV10, 2 runs (36 to 37 atoms): 1,748 to 2,486 s each on 32 vCPUs (AMD EPYC).", "a crystal's single points in VASP, in r²SCAN+rVV10, r²SCAN, PBEsol and the LDA, with Bader's charges by critic2, 2 runs (12 atoms): 183 to 257 s each on 8 vCPUs (AMD EPYC).", "a crystal's one-shot HSE06 single point in VASP, after one in r²SCAN+rVV10, 3 runs (12 atoms): 124 to 227 s each on 8 vCPUs (AMD EPYC).", "a crystal's HSE06 single point in VASP, after one in r²SCAN+rVV10, 3 runs (12 atoms): 583 to 751 s each on 32 vCPUs (AMD EPYC).", "a crystal's r²SCAN+rVV10 relaxation in VASP, with steps from PET-MAD (12 atoms): 473 s on 16 vCPUs (AMD EPYC).", "a crystal's single points in VASP, in r²SCAN+rVV10, r²SCAN, PBEsol and the LDA, with Bader's charges by critic2 (12 atoms): 176 s on 16 vCPUs (AMD EPYC).", "a molecule's r²SCAN+rVV10 relaxation in VASP, and its single points in the other functionals, 2 runs (2 to 3 atoms): 457 to 496 s each on 16 vCPUs (AMD EPYC)."]}